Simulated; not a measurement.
{"formula": "SrAu4As2", "space_group": "P4_2/mnm", "property": "electric field gradients and quadrupole couplings", "method": {"name": "r²SCAN", "program": "dft", "known_error": "These runs use's own PAW data, which differ from the ground state's."}, "notes": ["The gradients are for atoms at rest. Vzz is the tensor's principal value of largest size. A coupling is the size of eQVzz/h, for the isotope's tabulated quadrupole moment Q (Stone, IAEA, INDC(NDS)-0833, 2021).", "Spin–orbit coupling is left out, which can move the gradients at and beside Au. In our tests it moved some heavy elements' by next to nothing, and Bi's in Bi₂Se₃ by over half."], "caution": "Some of these results are doubtful; see the notes after them.", "structure": {"cell": {"a": 8.192, "c": 4.328}, "sites": [["Sr", "2a", 0, 0, 0], ["Au", "8i", 0.1762, 0.5704, 0], ["As", "4f", 0.2722, 0.2722, 0]], "relaxed_in": "r²SCAN", "starting_structure": "a calculated one from the Alexandria database"}, "values": {"sites": {"Sr": {"Vzz_1e21_V_per_m2": -4.75, "asymmetry": 0.18, "isotope": "87Sr", "quadrupole_coupling_size_MHz": 35.1, "highest_NQR_line_MHz": 5.83}, "Au": {"Vzz_1e21_V_per_m2": -8.58, "asymmetry": 0.45, "Vzz_axis": "at right angles to c (towards a neighbouring As)", "isotope": "197Au", "quadrupole_coupling_size_MHz": 113, "highest_NQR_line_MHz": 58.6}, "As": {"Vzz_1e21_V_per_m2": -20.0, "asymmetry": 0.04, "isotope": "75As", "quadrupole_coupling_size_MHz": 151, "highest_NQR_line_MHz": 75.3}}}, "ground_state": {"method": "r²SCAN", "program": "dft", "energy_above_hull_meV_per_atom": 106, "magnetic_order": "none"}, "notes_on_the_results": {"notes": ["By Löwdin's projections in the DFT code, Au's d orbitals hold 9.71 electrons, and dxy + dx²−y² − (dxz + dyz)/2 − dz² is +0.04, with z along the axis of Vzz. These counts move charge from anions to cations, so they compare only between sites with like neighbours, and to about 0.03 electron. A positive imbalance makes Vzz more positive, but uneven p orbitals, which aren't counted, often outweigh it.", "The gradient at Au is less sure than the known error says. Those of linear gold(I) were 11 to 38% too small, and those of square-planar gold(III) up to 1.9 mm/s off, most of all where the measured one is near zero.", "At Sr and As, a coarser mesh of k-points may change the gradient by up to a quarter, or by 0.04 × 10²¹ V/m² where it is small."]}, "run_times": {"this_property": ["r²SCAN single point with electric field gradients (14 atoms, 648 k-points): 3.7 min on 4 vCPUs (Intel Xeon).", "r²SCAN single point with electric field gradients on a coarser k-mesh as a check (14 atoms, 300 k-points): 19 s on 4 vCPUs (Intel Xeon).", "r²SCAN single point (14 atoms, 300 k-points): 67 s on 4 vCPUs (Intel Xeon).", "Together these used 21 vCPU-minutes."]}}